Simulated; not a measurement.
{"formula": "Cu3CrSe4", "space_group": "I-42m", "property": "plasma frequency and Fermi velocity", "method": {"name": "r²SCAN", "program": "The DFT code and BoltzTraP2 26.3.1", "known_error": "In our tests on 28 metals, its plasma frequencies missed the measured ones by 13% in the median and were mostly too high, most of all in the magnets Fe and FeSn, at 1.7 and 2.6 times the measured."}, "notes": ["BoltzTraP2 interpolated the bands from 1434 irreducible k-points. The sums over the Fermi surface are at 300 K, without spin–orbit coupling. The plasma frequency is Drude's, unscreened. All electrons are taken to have one mean free path λ, which isn't calculated. Correlations that make electrons heavier are left out.", "These are the figures of the magnetic order that is given, and can change much with that order.", "The remaining notes are on the crystal's structure and ground state.", "Without a U, r²SCAN can turn an insulating sulfide or selenide with moments into a metal, as r²SCAN did GaV₄S₈ in our tests, though most such metals had no gap in HSE06 either.", "r²SCAN can give a metal moments that are too large, or that the real one lacks, and can choose the wrong order."], "caution": "The crystal's structure or ground state is in some doubt; see the notes after the results.", "structure": {"cell": {"a": 5.511, "c": 10.924}, "sites": [["Cu", "2a", 0, 0, 0], ["Cu", "4d", 0, 0.5, 0.25], ["Cr", "2b", 0, 0, 0.5], ["Se", "8i", 0.246, 0.246, 0.3762]], "relaxed_in": "r²SCAN", "starting_structure": "a calculated one from the Open Quantum Materials Database"}, "values": {"plasma_frequency_eV": 2.18, "rms_fermi_velocity_1e5_m_per_s": 2.8, "resistivity_times_mean_free_path_1e-16_ohm_m2": 31.2, "lowest_plasma_frequency_eV": 1.66, "highest_plasma_frequency_eV": 2.4, "resistivity_times_mean_free_path_along_best_axis_1e-16_ohm_m2": 26.4, "resistivity_times_mean_free_path_along_worst_axis_1e-16_ohm_m2": 49.2, "spin_polarisation_of_current_percent": 97}, "ground_state": {"method": "r²SCAN", "program": "dft", "energy_above_hull_meV_per_atom": 102, "magnetic_order": "ferromagnetic", "kind_of_order_is_decided_in_this_method": false}, "notes_on_the_results": {"notes": ["The plasma frequency is 2.40 eV in the ab plane and 1.66 along c, with a root mean square of 2.18.", "The resistivity times λ is 26.4 × 10⁻¹⁶ Ω m² in the ab plane and 49.2 along c, with a harmonic mean of 31.2.", "The mean plasma frequency is 2.16 eV for the majority spin and 0.29 eV for the minority spin, which add in squares. In these sums the two spins have 0.43 and 0.06 states per eV and atom, with root-mean-square velocities of 2.95 and 1.08 × 10⁵ m/s. With one relaxation time, the current's spin polarisation is 97%, in favour of the majority spin.", "The remaining notes are on the crystal's structure and ground state.", "Another structure of this formula, one built by analogy with a form of Cu₃VSe₄, in space group P-43m, lies 57 meV per atom below the crystal.", "The magnetic order is undecided, since the lowest states are too close to rank with confidence."]}, "run_times": {"this_property": ["r²SCAN single point with band energies, 9 runs (8 atoms, 600 k-points, spin-polarised): from 32 s (bands at 86 k-points) to 1.7 min (bands at 550 k-points) on 16 vCPUs (Intel Xeon), summing to 10 min.", "BoltzTraP2, band interpolation and Boltzmann transport, 4 runs (8 atoms, 9 bands): from 3 s (86 irreducible k-points) to 10 s (1,434 irreducible k-points) on 4 vCPUs (AMD EPYC), summing to 23 s.", "Together these used 2.8 vCPU-hours."]}}